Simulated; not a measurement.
{"formula": "PBr7", "space_group": "Pnma", "property": "surface energy and band edges", "of": {"face": "(0 1 1)", "terminations": ["half a plane of Br, with Br at 0.52 Å, Br at 1.17 Å, 2 Br at 1.73 Å and Br at 2.37 Å beneath it as cut", "half a plane of Br, with Br at 0.61 Å, Br at 1.29 Å, PBr at 1.81 Å, Br at 2.10 Å, Br at 2.79 Å, PBr at 3.07 Å, Br at 3.60 Å, Br at 4.28 Å, 2 Br at 4.92 Å and Br at 5.47 Å beneath it as cut"]}, "method": {"name": "r²SCAN+rVV10 on a slab, with HSE06 for the band edges that are marked so", "program": "dft", "known_error": "In our tests on ten faces, ionisation energies were on average 0.4 eV off in HSE06 and 0.8 in r²SCAN, and up to 1.1 and 1.7 too low (MgO), and seven faces' affinities 0.3 and 0.4 eV off on average, and up to 0.9 and 1.2; the surface energy is untested."}, "notes": ["Layers, chains or molecules can stay where the learned potential left them, with forces under the limit, so the outer atoms' moves are unsure.", "The cut leaves half of one plane on each side, and a face that ends in a whole plane can have very different values.", "The cut breaks 3.9 Br–Br (2.78 to 3.07 Å) bonds per nm², for the two new faces together.", "The slab's two sides differ, so its energy and stress are their means, and any pair of numbers is in the order of the terminations.", "The slab is bare and stoichiometric. A learned potential (PET-OMat) chose its cut and starting positions, from which r²SCAN+rVV10 relaxed it, with its middle held. A reconstruction may have been missed.", "The remaining notes are on the crystal's structure and ground state.", "The gap of a halide in r²SCAN+rVV10 is typically 25 to 35% too narrow, by our tests."], "values": {"mean_surface_energy_J_per_m2": 0.17, "ionisation_energy_eV": [7.03, 6.35], "electron_affinity_eV": [5.31, 4.63], "ionisation_energy_hse06_eV": [7.42, 6.8], "electron_affinity_hse06_eV": [5.01, 4.38], "mean_tensile_surface_stress_averaged_over_directions_N_per_m": 0.0, "outer_atoms_move_out_from_slab_middle_A": [{"Br": -0.28}, {"Br": 0.14}]}, "structure": {"cell": {"a": 9.432, "b": 7.595, "c": 14.328}, "sites": [["P", "4c", 0.1124, 0.25, 0.153], ["Br", "4c", 0.0708, 0.25, 0.3017], ["Br", "4c", 0.065, 0.25, 0.5232], ["Br", "4c", 0.0848, 0.25, 0.7985], ["Br", "4c", 0.3121, 0.25, 0.8766], ["Br", "4c", 0.4137, 0.25, 0.4223], ["Br", "8d", 0.2369, 0.0226, 0.1133]], "relaxed_in": "r²SCAN+rVV10", "starting_structure": "a measured one from the Crystallography Open Database", "slab": {"atoms": 96, "thickness_A": 20.1, "surface_cell": {"a": 9.43, "b": 16.22, "gamma": 90.0}}}, "ground_state": {"method": "r²SCAN+rVV10", "program": "dft", "energy_above_hull_meV_per_atom": 0, "magnetic_order": "none"}, "notes_on_the_results": {"notes": ["Another cut of this face gives 0.14 J/m².", "The remaining notes are on the crystal's structure and ground state.", "Its volume ends 6% smaller than in the measured structure from which it began. The calculation leaves out thermal and zero-point expansion."]}, "run_times": {"this_property": ["The learned potential PET-OMat, first guess at the structure, which DFT may not use (32 atoms): 16 s on 4 vCPUs (AMD EPYC).", "The learned potential PET-OMat, screening and relaxations of candidate slabs, 3 runs (at most 128 atoms): from 2.4 min (1 face) to 13 min (14 faces) on 16 vCPUs, summing to 19 min.", "r²SCAN+rVV10 relaxation in a fixed cell, 11 runs (cell with vacuum): from 38 s (96 atoms, 2 k-points, 8 steps) to 2.9 min (64 atoms, 2 k-points, 26 steps) on 16 vCPUs (AMD EPYC), summing to 16 min.", "r²SCAN+rVV10 single point, 20 runs: from 8 s (32 atoms, 20 k-points) to 59 s (96 atoms, 6 k-points, cell with vacuum) on 16 vCPUs, summing to 9.7 min.", "r²SCAN+rVV10 single point with band energies, 6 runs: from 9 s (32 atoms, 12 k-points, bands at 1 k-point) to 3.1 min (96 atoms, 4 k-points, bands at 12 k-points, cell with vacuum) on 16 vCPUs, summing to 11 min.", "r²SCAN+rVV10 single point with band energies (32 atoms, 8 k-points, bands at 1 k-point): 19 s on 4 vCPUs (AMD EPYC).", "HSE06 single point with band energies (32 atoms, 4 k-points, bands at 2 k-points): 21 s on 32 vCPUs (AMD EPYC).", "HSE06 single point, 5 runs (64 atoms, cell with vacuum): from 58 s (1 k-point) to 92 s (2 k-points) on 16 vCPUs (AMD EPYC), summing to 6.2 min.", "Together these used 17 vCPU-hours.", "These runs were for 6 cuts of its faces together."]}}